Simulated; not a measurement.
{"formula": "C6H6CoN8O4", "space_group": "C2/c", "property": "orbital make-up of the electronic states", "method": {"name": "r²SCAN+rVV10, with Löwdin's projections of the states", "program": "our DFT code", "known_error": "In our tests on 61 crystals, our DFT code and VASP agreed within 0.05 eV on a centre and 1 point on a share nine times in ten, but another choice of orbitals often changes a share by 10 to 60% of itself, and typically moves a centre by 0.1 eV, or by 0.3 for an early metal's d and 0.7 for a metal's p."}, "notes": ["Our DFT code projects the states on free atoms' orbitals, made orthogonal by Löwdin's method, and our own script averages over energy, so counts and shares are approximate.", "A shell's centre is the mean energy of the middle 80% of its filled states, over all its element's atoms, and its marks are the means around their 10% and 90% points. Its count includes its share of the bonds, so a formally empty shell has one too.", "What a shell has below the lowest energy that is counted, as in the 2s bands of N, O and F, is left out, so its count can be short.", "Energies are from the valence-band top, and states are counted down to −12 eV. A shell may have gaps between its marks, so its centre is a mean and needn't be a level. Weight in a distant band can pull a mark far out, and the centre too.", "The shares of the highest filled and the lowest empty state are means over any states that are degenerate with them. Those within 0.3 eV can differ, since a flatter band nearby can outweigh that state.", "The rest of the states lies in shells that aren't named, such as most elements' outer s, or in no orbital, as between the atoms. Most metals' empty p shells aren't projected on, so their neighbours' counts and shares take in part of that weight.", "The remaining notes are on the crystal's structure and ground state.", "Without a U, the gap in r²SCAN+rVV10 of a compound with moments on an open d shell can be several times too narrow.", "r²SCAN+rVV10 can choose the wrong magnetic order, or give one to a crystal that really has none."], "caution": "The crystal's structure or ground state is in some doubt; see the notes after the results.", "values": {"filled_shells": {"Co 3d": {"electrons_per_atom": 7.2, "centre_eV": -1.83, "lower_mark_eV": -5.1, "upper_mark_eV": -0.1}, "C 2p": {"electrons_per_atom": 2.2, "centre_eV": -6.91, "lower_mark_eV": -9.8, "upper_mark_eV": -3.3}, "O 2p": {"electrons_per_atom": 4.7, "centre_eV": -4.6, "lower_mark_eV": -8.6, "upper_mark_eV": -1.9}, "N 2p": {"electrons_per_atom": 2.7, "centre_eV": -5.32, "lower_mark_eV": -9.3, "upper_mark_eV": -3.2}, "H 1s": {"electrons_per_atom": 0.6, "centre_eV": -7.33, "lower_mark_eV": -9.5, "upper_mark_eV": -4.8}}, "shares_within_0.3_eV_of_the_valence_band_top_percent": {"Co 3d": 91, "O 2p": 5, "C 2p": 2, "N 2p": 1, "the rest": 1}, "shares_within_0.3_eV_of_the_conduction_band_bottom_percent": {"Co 3d": 90, "O 2p": 4, "C 2p": 3, "N 2p": 1, "the rest": 1}, "shares_of_the_highest_filled_state_percent": {"Co 3d": 89, "O 2p": 7, "C 2p": 1, "N 2p": 1, "the rest": 1}, "shares_of_the_lowest_empty_state_percent": {"Co 3d": 90, "C 2p": 4, "O 2p": 3, "N 2p": 1, "the rest": 1}, "other_spins_edge_below_the_valence_band_top_eV": 0.65, "other_spins_edge_above_the_conduction_band_bottom_eV": 1.07, "top_and_bottom_have_opposite_spins": false}, "structure": {"cell": {"a": 14.333, "b": 8.017, "c": 9.486, "beta": 118.39}, "sites": [["Co", "4e", 0, 0.0452, 0.25], ["C", "8f", 0.0258, 0.2269, 0.5447], ["C", "8f", 0.0918, 0.3538, 0.6751], ["C", "8f", 0.2158, 0.1232, 0.2551], ["O", "8f", 0.0303, 0.1301, 0.9233], ["O", "8f", 0.0287, 0.2348, 0.415], ["N", "8f", 0.169, 0.4813, 0.0408], ["N", "8f", 0.1644, 0.0444, 0.3195], ["N", "8f", 0.1815, 0.4152, 0.6597], ["N", "8f", 0.2383, 0.0424, 0.9461], ["H", "8f", 0.0407, 0.4596, 0.6647], ["H", "8f", 0.1209, 0.2988, 0.7934], ["H", "8f", 0.1815, 0.1977, 0.1478]], "relaxed_in": "r²SCAN+rVV10", "starting_structure": "a measured one from the Crystallography Open Database"}, "ground_state": {"method": "r²SCAN+rVV10", "program": "our DFT code", "energy_above_hull_meV_per_atom": 276, "magnetic_order": "ferromagnetic", "kind_of_order_is_decided_in_this_method": false}, "notes_on_the_results": {"notes": ["The remaining notes are on the crystal's structure and ground state.", "The magnetic order is undecided, since the lowest states are too close to rank with confidence."]}, "run_times": {"this_property": ["Our DFT code, r²SCAN+rVV10 single point with density of states (50 atoms, 96 k-points, 1,575-point k-mesh for the density of states, spin-polarised): 36 min on 16 vCPUs (Intel Xeon)."]}}